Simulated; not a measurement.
{"formula": "LaPd4CuGa2", "space_group": "R-3m", "property": "orbital make-up of the electronic states", "method": {"name": "r²SCAN, with Löwdin's projections of the states", "program": "our DFT code", "known_error": "In our tests on 61 crystals, our DFT code and VASP agreed within 0.05 eV on a centre and 1 point on a share nine times in ten, but another choice of orbitals often changes a share by 10 to 60% of itself, and typically moves a centre by 0.1 eV, or by 0.3 for an early metal's d and 0.7 for a metal's p."}, "notes": ["Our DFT code projects the states on free atoms' orbitals, made orthogonal by Löwdin's method, and our own script averages over energy, so counts and shares are approximate.", "A shell's centre is the mean energy of the middle 80% of its filled states, over all its element's atoms, and its marks are the means around their 10% and 90% points. Its count includes its share of the bonds, so a formally empty shell has one too.", "Energies are from the Fermi level, and states are counted down to −12 eV, or −17 for La 5d, Ga 4s and Ga 4p. A shell may have gaps between its marks, so its centre is a mean and needn't be a level. Weight in a distant band can pull a mark far out, and the centre too.", "Densities of states are of both spins, and are converged to about 5%, except beside narrow peaks and in dips. Those at the Fermi level are averaged over about 0.1 eV, so beside a steep edge they take in its tail.", "The rest of the states lies in shells that aren't named, such as most elements' outer s, or in no orbital, as between the atoms. Most metals' empty p shells aren't projected on, so their neighbours' counts and shares take in part of that weight.", "The d shell of La is wide enough to take in part of the neighbours' states, so its weight in the filled states and at the Fermi level can be too high.", "The f shell of La is empty in the free atom, so its count is mixed in from other states, and its weight in the filled states and at the Fermi level depends much on the projection."], "structure": {"cell": {"a": 4.247, "c": 26.526}, "sites": [["La", "3a", 0, 0, 0], ["Pd", "6c", 0, 0, 0.1328], ["Pd", "6c", 0, 0, 0.4049], ["Cu", "3b", 0, 0, 0.5], ["Ga", "6c", 0, 0, 0.2333]], "relaxed_in": "r²SCAN", "starting_structure": "a calculated one from the Alexandria database"}, "values": {"filled_shells": {"La 5d": {"electrons_per_atom": 2.0, "centre_eV": -2.11, "lower_mark_eV": -5.3, "upper_mark_eV": -0.3}, "La 4f": {"electrons_per_atom": 0.2, "centre_eV": -1.91, "lower_mark_eV": -4.2, "upper_mark_eV": -0.2}, "Pd 4d": {"electrons_per_atom": 9.3, "centre_eV": -3.42, "lower_mark_eV": -5.0, "upper_mark_eV": -1.9}, "Cu 3d": {"electrons_per_atom": 9.8, "centre_eV": -2.61, "lower_mark_eV": -4.4, "upper_mark_eV": -1.6}, "Ga 4s": {"electrons_per_atom": 1.2, "centre_eV": -6.98, "lower_mark_eV": -8.6, "upper_mark_eV": -1.9}, "Ga 4p": {"electrons_per_atom": 2.2, "centre_eV": -3.37, "lower_mark_eV": -5.8, "upper_mark_eV": -0.4}}, "states_at_the_fermi_level_per_eV_per_atom": 0.4, "mean_states_per_eV_per_atom_in_ranges_from_the_fermi_level": {"−1.5 to 0 eV": 0.42, "−0.3 to 0 eV": 0.47, "0 to 0.3 eV": 0.43, "0 to 1.5 eV": 0.47}, "shares_at_the_fermi_level_percent": {"Ga 4p": 27, "La 5d": 22, "Pd 4d": 22, "Ga 4s": 4, "Cu 3d": 4, "La 4f": 3, "the rest": 19}, "states_at_the_fermi_level_per_eV_per_atom_of_its_element": {"La 5d": 0.69, "La 4f": 0.092, "Pd 4d": 0.17, "Cu 3d": 0.12, "Ga 4s": 0.065, "Ga 4p": 0.43}}, "ground_state": {"method": "r²SCAN", "program": "our DFT code", "energy_above_hull_meV_per_atom": 67, "magnetic_order": "none"}, "notes_on_the_results": {"notes": ["Within 1.5 eV of the Fermi level the density of states, per eV and atom and averaged over about 0.1 eV, is highest (0.65) at the lower end of that range. Within 1.5 eV of the Fermi level it is lowest (0.31) at −1.00 eV."]}, "run_times": {"this_property": ["Our DFT code, r²SCAN single point with density of states (8 atoms, 10×10×10 k-mesh, 18×18×18 k-mesh for the density of states): 32 s on 16 vCPUs (AMD EPYC)."]}}